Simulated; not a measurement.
{"formula": "FeMoSbO6", "space_group": "P4_2nm", "property": "magnetic ordering temperature, exchange couplings and magnons", "method": {"name": "r²SCAN+U (U = 2.5 eV on Fe and 2.7 eV on Mo) fit to collinear orders' energies, with a classical Monte Carlo", "program": "The DFT code and UppASD 6.0.2", "known_error": "On oxides and fluorides with a U it was mostly too low, and came within a quarter of the measured ordering temperature for 7 of 9 in our first test but only 1 of 11 in a second, where it gave 0.1 to 2 times the measured one, and it was far too high for a ferromagnetic iodide."}, "notes": ["The couplings are from the energies of collinear orders, with the relaxed crystal held. 22 runs were made, in cells of up to 36 atoms. The k-meshes have 60 to 100 points.", "The magnons are from linear spin-wave theory without anisotropy.", "The Curie–Weiss temperature is much rougher than an ordering temperature, and can have the wrong sign where couplings compete.", "A coupling's neighbours are the number of such pairs that an atom of its first site has, on average.", "With a U the couplings and magnons may still be too strong. Classical spins order too low, which can hide that in the temperature.", "The values leave out spin–orbit coupling.", "The remaining notes are on the crystal's structure and ground state.", "The gap in r²SCAN+U may be too narrow, but a U on Mo or W can also open a gap in a crystal that is really a metal.", "r²SCAN+U can choose the wrong magnetic order, or give one to a crystal that really has none."], "structure": {"cell": {"a": 4.633, "c": 9.487}, "sites": [["Fe", "2a", 0, 0, 0], ["Mo", "2a", 0, 0, 0.3345], ["Sb", "2a", 0, 0, 0.6648], ["O", "4c", 0.1896, 0.1896, 0.4976], ["O", "4c", 0.2015, 0.2015, 0.1728], ["O", "4c", 0.2082, 0.2082, 0.821]], "relaxed_in": "r²SCAN+U (U = 2.5 eV on Fe and 2.7 eV on Mo)", "starting_structure": "a calculated one from the Alexandria database"}, "values": {"neel_temperature_K": 64, "mean_field_temperature_K": 97, "curie_weiss_temperature_K": -0.84, "model_keeps_the_order": true, "magnon_bandwidth_meV": 60, "fastest_magnon_speed_km_per_s": 3.8, "slowest_magnon_speed_km_per_s": 3.0, "mean_spins_with_what_they_induce_μB": {"Fe": 4.0, "Mo": 1.0}, "chief_couplings": [{"pair": "Fe–Mo", "distance_Å": 3.17, "neighbours": 1, "spins": "opposed", "J_meV": -0.98}, {"pair": "Fe–Mo", "distance_Å": 3.63, "neighbours": 2, "spins": "parallel", "J_meV": 6.26}, {"pair": "Fe–Mo", "distance_Å": 3.63, "neighbours": 2, "spins": "opposed", "J_meV": -4.91}, {"pair": "Fe–Mo", "distance_Å": 5.62, "neighbours": 4, "spins": "parallel", "J_meV": 0.15}, {"pair": "Fe–Mo", "distance_Å": 6.31, "neighbours": 1, "spins": "parallel", "J_meV": 0.81}, {"pair": "Mo–Mo", "distance_Å": 4.63, "neighbours": 4, "spins": "opposed", "J_meV": -0.22}, {"pair": "Mo–Mo", "distance_Å": 5.76, "neighbours": 4, "spins": "opposed", "J_meV": -0.89}, {"pair": "Mo–Mo", "distance_Å": 5.76, "neighbours": 4, "spins": "parallel", "J_meV": -0.37}, {"pair": "Fe–Fe", "distance_Å": 5.76, "neighbours": 4, "spins": "opposed", "J_meV": 0.13}, {"pair": "Fe–Fe", "distance_Å": 6.55, "neighbours": 2, "spins": "parallel", "J_meV": -0.96}]}, "ground_state": {"method": "r²SCAN+U", "program": "dft", "energy_above_hull_meV_per_atom": 34, "magnetic_order": "antiferromagnetic"}, "notes_on_the_results": {"notes": ["They are fitted to E = −Σ J e·e over pairs of unit vectors, so a positive J favours parallel spins. There are 14 couplings, out to 7.3 Å, which take in those of longer bonds. Of the couplings, 4 are too small to tell from none, and taken as none. The fit has no separate term for 3 bonds within that reach, the shortest at 6.55 Å, so their couplings are either missing or taken in by others. The fit misses the energies by 0.15 meV per spin, where those energies span 25 meV per spin.", "All of one atom's couplings add up to: Fe +22.3, Mo +27.7 meV. In such a sum each counts as positive where it favours this order. In the model, parallel spins lie 13 meV per spin above this order, with the structure held.", "In the model this order is stable against every small turn, so no spiral, canting or other order lies lower.", "With the same couplings, quantum spins that all had one S would have mean-field and Curie–Weiss temperatures (S + 1)/S times as large as these classical ones. But the model's moments differ in size, and if the real spins do too, no such factor holds."]}, "run_times": {"this_property": ["r²SCAN+U single point, 17 runs (36 atoms, spin-polarised): from 16 s (75 k-points) to 60 s (60 k-points) on 16 vCPUs (AMD EPYC), summing to 9.3 min.", "r²SCAN+U single point, 5 runs (18 atoms, 100 k-points, spin-polarised): 29 to 42 s each on 4 vCPUs (AMD EPYC), summing to 3.0 min.", "UppASD, classical Heisenberg Monte Carlo temperature scan with the model's ground state and spin waves (8 spins and 76 couplings per cell, supercells of some thousands of spins): 16 s on 16 vCPUs (AMD EPYC).", "Together these used 2.8 vCPU-hours."]}}